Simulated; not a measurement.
{"formula": "Bi2GeS4", "space_group": "R-3m", "property": "relaxed structure and formation energy", "method": {"name": "r²SCAN+rVV10", "program": "dft", "known_error": "On layered crystals in our tests, it missed measured formation enthalpies by 0.08 eV per atom and volumes by 1.9% on average. Its competing phases and elements may have used any of our builds. Put on one zero, their energies agreed within 0.13 meV per atom in nine of ten, but about one magnetic run in fifty ended in another state."}, "notes": ["The values with spin–orbit coupling rest on a further run, with no atom moved. All the others leave it out. In our tests on four compounds of Pb, formation energies lay 0.12 eV per atom below measured enthalpies on average without the coupling, and 0.03 below with it.", "The hull is built from a list of measured and predicted phases of these elements, in the same method. Most of those were relaxed by a learned potential and then loosely by DFT, which in a few left the potential's cell as it was.", "Without spin–orbit coupling, which lowers free atoms of Tl, Pb, Bi and Po, the cohesive energy is too high.", "A label such as S1 counts that element's sites, in the structure's order.", "Its two gaps alone don't show whether spin–orbit coupling has inverted the bands.", "Without spin–orbit coupling, the gap in r²SCAN+rVV10 of a compound of Pb, Bi or Po can be far wider than the real one, as it is in PbTe and Bi₂Te₃.", "With spin–orbit coupling a gap in r²SCAN+rVV10 is usually too narrow, unless the bands are inverted, so it needn't be nearer the real one than the gap without."], "values": {"formation_energy_eV_per_atom": -0.341, "energy_above_hull_meV_per_atom": 68, "cohesive_energy_eV_per_atom": 3.41, "band_gap_eV": 0.93, "gap_is_direct": false, "least_direct_gap_eV": 0.96, "density_g_per_cm3": 6.05, "volume_Å3_per_atom": 24.27, "magnetic_order": "none", "formation_energy_with_spin_orbit_eV_per_atom": -0.254, "band_gap_with_spin_orbit_eV": 0.48, "least_direct_gap_with_spin_orbit_eV": 0.53, "dimensions_of_bonding": 2, "is_polar": false, "nearest_neighbours_Å": {"Bi–S": 2.71, "Ge–S": 2.73}, "neighbours": {"Bi": "6 S (3 at 2.71 and 3 at 2.98 Å) [BiS₆ octahedron, angles 83 to 94°]", "Ge": "6 S at 2.73 Å [GeS₆ octahedron]", "S1": "3 Bi at 2.71 Å", "S2": "3 Ge at 2.73 Å and 3 Bi at 2.98 Å"}, "shortest_distances_of_other_pairs_Å": {"Bi–Bi": 3.96, "Ge–Ge": 3.96}, "lowest_mixture_of_other_formulas": [{"formula": "Bi2S3", "space_group": "Pnma", "share_of_atoms": 0.714, "formation_energy_eV_per_atom": -0.454, "structure_is_from": "the Materials Project"}, {"formula": "GeS2", "space_group": "I-42d", "share_of_atoms": 0.214, "formation_energy_eV_per_atom": -0.399, "structure_is_from": "the Materials Project"}, {"formula": "Ge", "share_of_atoms": 0.071}], "energy_above_that_mixture_meV_per_atom": 68}, "structure": {"cell": {"a": 3.959, "c": 37.547}, "sites": [["Bi", "6c", 0, 0, 0.4238], ["Ge", "3a", 0, 0, 0], ["S", "6c", 0, 0, 0.1294], ["S", "6c", 0, 0, 0.2936]], "relaxed_in": "r²SCAN+rVV10", "before_relaxation": {"source": "a calculated one, made by putting other elements into a structure from the Materials Project or the Crystallography Open Database and relaxing it with the learned potential PET-OMat", "space_group": "R-3m", "cell": {"a": 4.009, "c": 39.132}, "sites": [["Bi", "6c", 0, 0, 0.4198], ["Ge", "3a", 0, 0, 0], ["S", "6c", 0, 0, 0.1239], ["S", "6c", 0, 0, 0.2957]]}}, "notes_on_the_results": {"notes": ["DFT reaches this structure both by itself and after a learned potential has taken the relaxation's first steps. No distortion of lower symmetry was looked for, except any that an order of spins or orbitals brings, so the crystal may be unstable against one.", "Through its 6 S, Bi shares edges with 6 Bi and 3 Ge, and corners with 3 Ge. Through its 6 S, Ge shares edges with 6 Bi and 6 Ge, and corners with 6 Bi.", "The strongest bonds, judged by their lengths, form layers, and the shortest contact between those is S–S at 3.61 Å.", "The formation energy is relative to rhombohedral Bi, diamond Ge and orthorhombic S₈.", "Another structure of this formula, one built by analogy with a form of PbBi₂S₄, in space group Pnma, lies 9 meV per atom below the crystal. That structure has a formation energy of −0.350 eV per atom and 24.6 Å³ per atom, and is listed with 28 atoms in its primitive cell. On its own mesh of k-points, that structure's gap is 1.1 eV in r²SCAN+rVV10.", "The relaxed crystal is itself among the listed phases, one built by analogy.", "No moments survive from a start with parallel spins.", "The band gap is indirect, from a point near k = (0, 0.32, 1.32) to the zone-boundary point k = (0, 0, 1.5). The least direct gap lies at the zone-boundary point k = (0, 0, 1.5). Here k is in the reciprocal axes of the conventional cell."]}, "run_times": {"relaxation_and_ground_state": ["The learned potential PET-MAD, first guess at the structure, which DFT may not use (7 atoms): 11 s on 4 vCPUs (AMD EPYC).", "r²SCAN+rVV10 single point, 3 runs (7 atoms): from 6 s (64 k-points, spin-polarised) to 7 s (49 k-points) on 4 vCPUs, summing to 20 s.", "r²SCAN+rVV10 relaxation, 3 runs (7 atoms): from 10 s (64 k-points, 7 steps) to 14 s (256 k-points, 6 steps) on 4 vCPUs (Intel Xeon), summing to 36 s.", "r²SCAN+rVV10 single point with band energies, 3 runs (7 atoms, 64 k-points): from 4 s (bands at 11 k-points) to 9 s (bands at 49 k-points) on 4 vCPUs, summing to 19 s.", "r²SCAN+rVV10+SOC single point with band energies, 2 runs (7 atoms, 49 k-points): 6 s (bands at 7 k-points) and 7 s (with a search for the band edges over many further k-points) on 16 vCPUs (Intel Xeon).", "Together these used 9.2 vCPU-minutes."]}}